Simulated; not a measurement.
{"layers_of": "iPr-dad", "formula": "C8H16N2", "series": "Only the coverage changes.", "abbreviations": {"iPr-dad": "1,4-diisopropyl-1,4-diazabutadiene, C8H16N2"}, "face": "CoSi₂(111)", "about": "Part of a network of reactions for the thermal atomic layer deposition of CoSi2 on itself. The slab was cut from the crystal at rev-vdW-DF2's lattice (a = 5.349 Å), and is 10.7 Å thick, with its lowest 50% of atoms held and Si outermost. In rev-vdW-DF2 it had the lowest surface energy of 18 endings of 9 low-index faces that aren't polar, each in its smallest cell, at chemical potentials midway between those of the film's equilibria with its two neighbouring solids. In rev-vdW-DF2's tests of this slab with Cl, CO and an adatom, a finer k-mesh than the energies' moved an energy of adsorption by up to 0.02 eV (1.6%), a wider cell (where the site was the same) by 0.01 eV (1.2%), and more held layers by 0.09 eV (7.5%), where the percentages are of those energies' mean size.", "method": "Plane-wave PAW DFT in our DFT code. rev-vdW-DF2 made the structures and vibrations, from starts that learned potentials proposed, and r²SCAN+rVV10, optB88-vdW and RPBE are single points on those structures. optB88-vdW is close kin to rev-vdW-DF2, so their agreement shows little. RPBE has no dispersion, so it binds large fragments too weakly, to the slab and to each other. A star marks what is adsorbed. Energies are electronic, with no zero-point energy unless they say so. PET-MAD ran with D3 dispersion. The slab is Co48Si96, with its lowest 72 atoms held, in a cell of 1.49 nm² by 32.5 Å, with a dipole correction. Its k-mesh is 2×2 shifted for structures and 3×3 shifted for energies, which are extrapolated from a Gaussian smearing of 0.2 eV. Each energy had a search for lower electronic states. rev-vdW-DF2's also tested for a magnet, and the other methods have spin only where it found one. Each layer is the lowest that was found with every copy whole and touching the slab, and with no atom of the slab over about 1.8 Å from its site. It has to repeat with the cell, so an order that doesn't fit is missed. Copies may not come within bonding distance, of about 1.25 single bonds, except by metal, Si or B atoms, or as bare P. Nothing here tests a layer against breaking up, or against a compound of the film. The cell holds only a few copies, and some counts can't pack evenly in it. So where the binding jumps, and by how much, depends on the cell as well as on the ligand. ", "known_errors": ["Against 9 binding energies of H, O and small molecules on Ru, Rh and Ir, derived from measurements, the mean absolute error was 0.33 eV (29% of the mean size) in rev-vdW-DF2, 0.49 (43%) in r²SCAN+rVV10, 0.33 (29%) in optB88-vdW and 0.29 (25%) in RPBE. In rev-vdW-DF2, all of them were too strong. RPBE's error is mostly that of NH₃ and two alkanes, which it binds too weakly or not at all. In rev-vdW-DF2, 7 differences between them of over 0.2 eV (0.61 on average) were 25% off, and 100% had the right sign. So rev-vdW-DF2 missed our pass mark (0.2 eV and 25%, with differences under 50% off and 85% right in sign). Trends between faces are barely tested. No measured case had a halogen, a precursor or a large ligand, or was on Mo or a compound.", "Against the 7 densest layers seen in vacuum on Ru and Rh, the mean absolute error was 0.10 of a layer (17% of the mean size) in rev-vdW-DF2, 0.14 (23%) in r²SCAN+rVV10, 0.10 (17%) in optB88-vdW and 0.08 (14%) in RPBE. Ours end where one more molecule binds by under 30 kT, partly at assumed temperatures, and Cl's and Br's were 56% and 31% too dense in rev-vdW-DF2, though slow sticking may limit the measured ones. Against 2 measured falls of binding with coverage on Ru, the mean absolute error was 0.18 eV (41% of the mean size) in rev-vdW-DF2, 0.15 (34%) in r²SCAN+rVV10, 0.18 (40%) in optB88-vdW and 0.07 (16%) in RPBE. So rev-vdW-DF2 met our pass mark (20% in the layers, and 0.2 eV and 50% in the falls). No measured case was of a large ligand, or on Mo or a compound.", "For 42 random fragments and faces, a search twice as long from another seed differed by 0.010 eV a copy on average over 216 counts (4% of their mean change with coverage), and 0.24 at worst, where no atom of the slab had moved by over 0.8 Å. Where one had, it was 0.037 eV a copy on average over 69 counts (11% of their mean change with coverage), and 0.23 at worst.", "In 54 random cases with no spin in the narrower cells, VASP's r²SCAN+rVV10 gave the changes in a copy's mean energy with coverage within 0.011 eV of this program's on average (2.4% of their mean size), and 0.05 eV at worst."], "search": "At each count the learned potential PET-MAD began 48 to 96 relaxations, of ordered and random arrangements and of changes to the lowest. Another learned potential also ranked the lowest, with short anneals. DFT relaxed up to 5 of each count, and a lower one may exist.", "reaction": "iPr-dad(g) → iPr-dad*", "how_to_read": "A further copy's energy is the mean for those added since the row before. Structures have z from the clean slab's highest atom, and leave out H. Distances between copies leave out H.", "clean_face_in_rev-vdW-DF2": {"sides_Å": [[13.1, 0.0], [-6.55, 11.35]], "repeats_of_its_smallest_cell": 12, "work_function_eV": 5.15, "highest_atoms_Å": "Si -2.18 7.56 -1.45; Si 4.37 0.00 -1.45; Si 1.09 1.89 -1.45; Si 1.09 5.67 -1.45; Si 1.09 9.46 -1.45; Si 4.37 3.78 -1.45; Si 4.37 7.56 -1.45; Si 10.92 0.00 -1.45; Si 7.64 1.89 -1.45; Si 7.64 5.67 -1.45; Si -5.46 9.46 -1.45; Si -2.18 3.78 -1.45; Co -1.09 5.67 -0.69; Co -1.09 9.45 -0.69; Co 2.18 0.00 -0.69; Co 2.18 3.78 -0.69; Co 2.18 7.56 -0.69; Co 5.46 1.89 -0.69; Co 5.46 5.67 -0.69; Co 5.46 9.45 -0.69; Co 8.73 0.00 -0.69; Co 8.73 3.78 -0.69; Co -4.37 7.56 -0.69; Co -1.09 1.89 -0.69; Si -3.28 5.67 0.00; Si -3.28 9.45 0.00; Si 0.00 0.00 0.00; Si 0.00 3.78 0.00; Si 0.00 7.56 0.00; Si 3.27 1.89 0.00; Si 3.27 5.67 0.00; Si 3.27 9.45 0.00; Si 6.55 0.00 0.00; Si 6.55 3.78 0.00; Si 6.55 7.56 0.00; Si 9.82 1.89 0.00"}, "layers": [{"copies": 1, "per_nm²": 0.7, "each_further_copy_eV": {"rev-vdW-DF2": -2.55, "r²SCAN+rVV10": -3.06, "optB88-vdW": -2.55, "RPBE": -0.26, "range": "2.80 eV, 133% of their mean size (0.51 eV without RPBE)", "signs": "agree"}, "in_rev-vdW-DF2": {"copies_by_their_bonds": {"N to 1 Co and 1 Si (×2)": 1}, "bonds_to_the_slab_Å": {"N–Co": "2.16 to 2.25", "N–Si": "1.81 to 1.83"}, "mean_bader_charge_e": -1.28, "work_function_eV": 4.18, "largest_move_of_a_slab_atom_Å": 0.21, "structure_Å": "C 2.20 1.19 3.17; C 1.74 2.36 2.30; C 1.18 3.50 3.14; N 2.81 2.87 1.37; C 3.96 3.30 2.11; C 4.58 4.49 2.13; N 4.32 5.68 1.43; C 4.40 6.89 2.32; C 3.18 6.95 3.23; C 5.70 6.97 3.12"}}, {"copies": 2, "per_nm²": 1.3, "each_further_copy_eV": {"rev-vdW-DF2": -2.37, "r²SCAN+rVV10": -2.69, "optB88-vdW": -2.55, "RPBE": -0.04, "range": "2.65 eV, 139% of their mean size (0.32 eV without RPBE)", "signs": "agree"}, "mean_of_all_copies_eV": {"rev-vdW-DF2": -2.46, "r²SCAN+rVV10": -2.87, "optB88-vdW": -2.55, "RPBE": -0.15}, "in_rev-vdW-DF2": {"copies_by_their_bonds": {"N to 1 Co and 1 Si; N to 1 Si": 2}, "bonds_to_the_slab_Å": {"N–Co": "2.17", "N–Si": "1.80 to 1.82"}, "to_the_nearest_other_copy_Å": "3.72", "mean_bader_charge_e": -1.33, "work_function_eV": 3.79, "largest_move_of_a_slab_atom_Å": 0.22, "structure_Å": "C 8.75 1.17 3.16; C 8.29 2.34 2.29; C 7.74 3.48 3.13; N 9.38 2.84 1.37; C 10.50 3.31 2.14; C 10.82 4.60 2.40; N 10.32 5.74 1.83; C 10.51 7.02 2.55; C 9.26 7.33 3.38; C 11.78 7.10 3.39; C 2.20 1.17 3.16; C 1.74 2.34 2.29; C 1.19 3.48 3.13; N 2.83 2.84 1.37; C 3.95 3.31 2.14; C 4.27 4.60 2.40; N 3.77 5.74 1.83; C 3.96 7.02 2.55; C 2.71 7.33 3.38; C 5.23 7.10 3.39"}}, {"copies": 3, "per_nm²": 2.0, "each_further_copy_eV": {"rev-vdW-DF2": -0.97, "r²SCAN+rVV10": -1.44, "optB88-vdW": -1.03, "RPBE": 1.98, "range": "3.42 eV, 252% of their mean size (0.47 eV without RPBE)", "signs": "differ, but only by RPBE's"}, "mean_of_all_copies_eV": {"rev-vdW-DF2": -1.96, "r²SCAN+rVV10": -2.4, "optB88-vdW": -2.04, "RPBE": 0.56}, "in_rev-vdW-DF2": {"copies_by_their_bonds": {"C to 1 Co and 1 Si (×2); N to 1 Si (×2)": 2, "N to 1 Co and 1 Si; N to 1 Si": 1}, "bonds_to_the_slab_Å": {"C–Co": "2.10 to 2.17", "C–Si": "2.30 to 2.42", "N–Co": "2.17", "N–Si": "1.75 to 1.81"}, "to_the_nearest_other_copy_Å": "3.30 to 3.40", "mean_bader_charge_e": -1.51, "work_function_eV": 3.57, "largest_move_of_a_slab_atom_Å": 0.3, "structure_Å": "C -0.77 -0.44 3.32; C -1.34 0.55 2.32; C -1.90 1.76 3.06; N -0.31 0.98 1.31; C 0.86 1.45 1.99; C 1.11 2.74 2.33; N 0.48 3.85 1.84; C 0.52 5.09 2.66; C -0.65 5.10 3.64; C 1.84 5.32 3.38; C 9.17 9.94 4.12; C 10.18 9.50 3.07; C 11.07 8.40 3.65; N 9.54 9.11 1.80; C 9.26 7.73 1.61; C 7.99 7.11 1.58; N 6.71 7.72 1.74; C 5.83 7.12 2.77; C 6.45 7.25 4.16; C 4.45 7.76 2.73; C 8.23 3.15 3.35; C 6.92 3.88 3.06; C 5.87 3.72 4.15; N 6.39 3.50 1.74; C 5.33 2.57 1.61; C 5.45 1.15 1.63; N 6.65 0.40 1.77; C 6.80 -0.55 2.89; C 6.34 0.04 4.22; C 8.25 -1.01 2.99"}}, {"copies": 4, "per_nm²": 2.7, "each_further_copy_eV": {"rev-vdW-DF2": 1.85, "r²SCAN+rVV10": 1.64, "optB88-vdW": 1.68, "RPBE": 4.58, "range": "2.94 eV, 121% of their mean size (0.21 eV without RPBE)", "signs": "agree"}, "mean_of_all_copies_eV": {"rev-vdW-DF2": -1.01, "r²SCAN+rVV10": -1.39, "optB88-vdW": -1.11, "RPBE": 1.57}, "in_rev-vdW-DF2": {"copies_by_their_bonds": {"C to 1 Co and 1 Si (×2); N to 1 Si (×2)": 2, "C to 1 Si; N to 1 Co and 1 Si": 1, "C to 1 Co and 1 Si; N to 1 Co and 1 Si": 1}, "bonds_to_the_slab_Å": {"C–Co": "2.05 to 2.17", "C–Si": "2.03 to 2.38", "N–Co": "2.03 to 2.16", "N–Si": "1.73 to 1.87"}, "to_the_nearest_other_copy_Å": "2.92 to 3.06", "mean_bader_charge_e": -1.33, "work_function_eV": 3.47, "largest_move_of_a_slab_atom_Å": 0.36, "structure_Å": "C -0.66 8.14 3.04; C -1.51 7.14 2.27; C -2.37 6.30 3.21; N -0.65 6.36 1.30; C -0.36 4.95 1.70; C 0.20 4.62 3.04; N 0.70 5.37 3.94; C 0.90 4.77 5.26; C -0.23 5.23 6.18; C 2.26 5.16 5.84; C 2.08 2.24 2.74; C 0.91 1.35 2.38; C 0.27 0.71 3.62; N 1.22 0.29 1.37; C 2.31 -0.63 1.56; C 3.42 -0.38 2.57; N 3.20 -0.53 3.82; C 4.27 -0.35 4.79; C 4.20 -1.48 5.82; C 4.09 0.99 5.51; C 6.00 7.25 4.38; C 6.93 7.36 3.17; C 8.09 8.26 3.58; N 6.22 7.76 1.92; C 5.95 9.14 1.74; C 4.73 9.85 1.61; N 3.38 9.41 1.67; C 2.79 8.79 2.86; C 3.29 9.44 4.16; C 2.97 7.27 2.84; C 7.97 0.82 3.17; C 9.41 1.31 2.93; C 9.95 2.16 4.08; N 9.50 2.03 1.66; C 9.33 3.43 1.55; C 8.12 4.17 1.56; N 6.82 3.64 1.73; C 6.03 4.22 2.82; C 6.73 4.08 4.17; C 4.70 3.52 2.83"}}, {"copies": 5, "per_nm²": 3.4, "each_further_copy_eV": {"rev-vdW-DF2": 10.08, "r²SCAN+rVV10": 9.75, "optB88-vdW": 10.11, "RPBE": 15.99, "range": "6.24 eV, 54% of their mean size (0.36 eV without RPBE)", "signs": "agree"}, "mean_of_all_copies_eV": {"rev-vdW-DF2": 1.21, "r²SCAN+rVV10": 0.84, "optB88-vdW": 1.13, "RPBE": 4.45}, "in_rev-vdW-DF2": {"copies_by_their_bonds": {"C to 1 Co and 1 Si (×2); N to 1 Si (×2)": 2, "N to 1 Si": 1, "C to 1 Co; C to 1 Co and 1 Si; N to 1 Si (×2)": 1, "C to 1 Co and 1 Si; N to 1 Si (×2)": 1}, "bonds_to_the_slab_Å": {"C–Co": "2.06 to 2.19", "C–Si": "2.12 to 2.40", "N–Si": "1.75 to 1.94"}, "to_the_nearest_other_copy_Å": "2.62 to 2.79", "mean_bader_charge_e": -1.37, "work_function_eV": 3.04, "largest_move_of_a_slab_atom_Å": 0.51, "structure_Å": "C 6.30 5.84 4.21; C 6.11 7.11 3.31; C 6.39 8.24 4.31; N 6.76 7.06 1.95; C 8.02 7.69 1.74; C 9.31 7.06 1.74; N 9.52 5.69 2.15; C 10.06 5.76 3.55; C 9.08 6.20 4.61; C 10.70 4.57 4.21; C -5.28 10.47 7.02; C -6.24 11.25 6.12; C -6.35 12.70 6.60; N -5.97 11.25 4.68; C -4.98 10.54 4.23; C -4.70 10.36 2.82; N -3.52 10.04 2.28; C -2.42 9.89 3.24; C -2.22 11.20 3.97; C -2.61 8.78 4.28; C 1.82 1.68 2.45; C 3.10 2.46 2.68; C 3.61 2.59 4.14; N 4.01 1.88 1.67; C 5.37 2.19 1.53; C 6.43 1.25 1.49; N 6.37 -0.13 1.86; C 7.21 -0.55 3.03; C 7.16 0.38 4.26; C 6.93 -1.99 3.52; C 5.34 10.17 2.24; C 3.86 10.09 2.50; C 3.58 9.73 3.96; N 3.40 9.15 1.48; C 2.15 8.51 1.37; C 2.05 7.11 1.40; N 3.18 6.30 1.61; C 3.47 5.60 2.86; C 3.32 6.35 4.19; C 4.68 4.80 2.44; C -2.71 1.52 4.13; C -3.63 1.92 2.96; C -4.66 3.01 3.31; N -2.92 2.22 1.69; C -1.49 1.88 1.49; C -0.74 2.78 2.36; N -0.23 3.90 1.96; C 0.48 4.76 2.94; C -0.11 6.13 3.23; C 0.78 4.11 4.29"}}], "denser_layers": "The search stopped once further copies bound over 3.5 eV more weakly than a lone one on PET-MAD. Beyond 3 in the cell further copies are unbound against iPr-dad(g) in every method, so those rows are forced packings. A real layer may saturate well before that.", "whether_the_methods_agree_on_further_copies": {"margin_eV": 0.05, "on_each_member's_sign": {"agree": 3, "disagree": 1, "too_close_to_tell": 1}, "on_each_pair's_order": {"agree": 9, "disagree": 0, "too_close_to_tell": 1}}, "run_times": ["a search for a fragment's layers with the learned potential PET-MAD (274 atoms): 5,647 s on 16 vCPUs (AMD EPYC).", "anneals by molecular dynamics, and relaxations with a learned potential, and not DFT, 5 runs (170 to 274 atoms): 117 to 172 s each on one shared H100.", "relaxations with a learned potential, and not DFT, 5 runs (170 to 274 atoms): 2 to 6 s each on one shared H100.", "rev-vdW-DF2 relaxation of a slab in our DFT code, 22 runs (144 to 274 atoms): 66 to 1,251 s each on 16 vCPUs (AMD EPYC).", "rev-vdW-DF2 single point on a slab in our DFT code, with a search for lower electronic states, 4 runs (144 to 196 atoms): 60 to 1,270 s each on 16 vCPUs (AMD EPYC).", "r²SCAN+rVV10 single point on a slab in our DFT code, with a search for lower electronic states, 3 runs (144 to 196 atoms): 393 to 613 s each on 16 vCPUs (AMD EPYC).", "optB88-vdW single point on a slab in our DFT code, with a search for lower electronic states, 3 runs (144 to 196 atoms): 122 to 166 s each on 16 vCPUs (AMD EPYC).", "RPBE single point on a slab in our DFT code, with a search for lower electronic states, 3 runs (144 to 196 atoms): 95 to 131 s each on 16 vCPUs (AMD EPYC).", "rev-vdW-DF2 single point on a slab in our DFT code, with a search for lower electronic states, 3 runs (222 to 274 atoms): 479 to 1,186 s each on 32 vCPUs (AMD EPYC).", "r²SCAN+rVV10 single point on a slab in our DFT code, with a search for lower electronic states, 3 runs (222 to 274 atoms): 311 to 353 s each on 32 vCPUs (AMD EPYC).", "optB88-vdW single point on a slab in our DFT code, with a search for lower electronic states, 3 runs (222 to 274 atoms): 89 to 104 s each on 32 vCPUs (AMD EPYC).", "RPBE single point on a slab in our DFT code, with a search for lower electronic states, 3 runs (222 to 274 atoms): 81 to 92 s each on 32 vCPUs (AMD EPYC)."]}